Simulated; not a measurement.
{"formula": "MnCmO4", "space_group": "I4_1/amd", "property": "orbital make-up of the electronic states", "method": {"name": "r²SCAN+U (U = 1.7 eV on Mn), with Löwdin's projections of the states", "program": "our DFT code", "known_error": "In our tests on eleven compounds of Cr to Ni, VASP's U, which acts on other orbitals than our DFT code's, gave the d states 1 to 9 points more of the valence edge, in one made the lowest empty state another band's, and moved the d states' centre up by up to 0.4 eV and the anion's p down by up to 0.6 in the five where those were compared, while another choice of orbitals often changes a share by 10 to 60% of itself."}, "notes": ["Our DFT code projects the states on free atoms' orbitals, made orthogonal by Löwdin's method, and our own script averages over energy, so counts and shares are approximate.", "A shell's centre is the mean energy of the middle 80% of its filled states, over all its element's atoms, and its marks are the means around their 10% and 90% points. Its count includes its share of the bonds, so a formally empty shell has one too.", "What a shell has below the lowest energy that is counted, as in the 2s bands of N, O and F, is left out, so its count can be short.", "Energies are from the valence-band top, and states are counted down to −12 eV. A shell may have gaps between its marks, so its centre is a mean and needn't be a level. Weight in a distant band can pull a mark far out, and the centre too.", "The U lowers the filled states of the shell that it acts on and raises the empty ones, so these figures depend on its size.", "In reality the 5f states of Cm are much changed by spin–orbit coupling and by correlation, which are left out, so their figures are only a rough guide.", "The shares of the highest filled and the lowest empty state are means over any states that are degenerate with them. Those within 0.3 eV can differ, since a flatter band nearby can outweigh that state.", "The rest of the states lies in shells that aren't named, such as most elements' outer s, or in no orbital, as between the atoms. Most metals' empty p shells aren't projected on, so their neighbours' counts and shares take in part of that weight.", "The d shell of Cm is wide enough to take in part of the neighbours' states, so its weight in the filled states can be too high.", "The remaining notes are on the crystal's structure and ground state.", "Nearly all the compounds of Cm from which the hull is built are copies of like elements' compounds, so a missing competing phase is likelier than usual.", "In our tests on oxides, the gap in r²SCAN with a U missed measured ones by 0.5 eV on average, and was about as often too wide as too narrow.", "With spin–orbit coupling a gap in r²SCAN+U is usually too narrow, so it needn't be nearer the real one than the gap without.", "r²SCAN+U can choose the wrong magnetic order, or give one to a crystal that really has none."], "caution": "The crystal's structure or ground state is in some doubt; see the notes after the results.", "values": {"filled_shells": {"Mn 3d": {"electrons_per_atom": 4.8, "centre_eV": -4.39, "lower_mark_eV": -5.8, "upper_mark_eV": -0.8}, "Cm 6d": {"electrons_per_atom": 1.1, "centre_eV": -3.69, "lower_mark_eV": -5.3, "upper_mark_eV": -1.4}, "Cm 5f": {"electrons_per_atom": 7.1, "centre_eV": -0.91, "lower_mark_eV": -2.4, "upper_mark_eV": -0.4}, "O 2p": {"electrons_per_atom": 4.8, "centre_eV": -3.14, "lower_mark_eV": -5.2, "upper_mark_eV": -0.9}}, "shares_within_0.3_eV_of_the_valence_band_top_percent": {"O 2p": 53, "Cm 5f": 22, "Mn 3d": 21, "Cm 6d": 2, "the rest": 2}, "shares_within_0.3_eV_of_the_conduction_band_bottom_percent": {"Mn 3d": 50, "O 2p": 38, "Cm 5f": 4, "Cm 6d": 3, "the rest": 6}, "shares_of_the_highest_filled_state_percent": {"O 2p": 54, "Cm 5f": 23, "Mn 3d": 20, "Cm 6d": 1, "the rest": 2}, "shares_of_the_lowest_empty_state_percent": {"Mn 3d": 52, "O 2p": 34, "Cm 5f": 6, "Cm 6d": 2, "the rest": 6}}, "structure": {"origin_choice": 2, "cell": {"a": 7.248, "c": 6.351}, "sites": [["Mn", "4a", 0, 0.75, 0.125], ["Cm", "4b", 0, 0.25, 0.375], ["O", "16h", 0, 0.0705, 0.7041]], "relaxed_in": "r²SCAN+U (U = 1.7 eV on Mn)", "starting_structure": "a guess, made by putting other elements into another crystal's structure, with its cell estimated from like compounds, by learned potentials and a fit to DFT's volumes"}, "ground_state": {"method": "r²SCAN+U", "program": "our DFT code", "energy_above_hull_meV_per_atom": 83, "magnetic_order": "antiferromagnetic"}, "notes_on_the_results": {"notes": ["The remaining notes are on the crystal's structure and ground state.", "The electrons with a U may settle in several states, and this is the lowest that a search found in this cell."]}, "run_times": {"this_property": ["Our DFT code, r²SCAN+U single point with density of states (12 atoms, 6×6×6 k-mesh, 12×12×12 k-mesh for the density of states, spin-polarised): 36 s on 16 vCPUs (AMD EPYC)."]}}